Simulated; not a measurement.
{"formula": "Cu2AuF6", "space_group": "C2/c", "property": "altermagnetism and spin splitting", "method": {"name": "r²SCAN+U (U = 3 eV on Cu)", "program": "dft", "known_error": "Its classing of a given order agreed with a second analysis for all 137 antiferromagnets in our tests, so it is as sure as the calculated order and structure."}, "notes": ["In the calculated order, spins are opposed in all of the Cu–Cu pairs at 3.06 Å and in none at 3.14 Å. The real crystal's pattern can be another.", "The values leave out spin–orbit coupling.", "The remaining notes are on the crystal's structure and ground state.", "With spin–orbit coupling a gap in r²SCAN+U is usually too narrow, so it needn't be nearer the real one than the gap without.", "r²SCAN+U can choose the wrong magnetic order, or give one to a crystal that really has none.", "Where Cu is beyond divalent, the gap and the moments can be false: r²SCAN with a U gave both to LaCuO₃, whose films are paramagnetic metals (Wang et al., arXiv:2504.07369, 2025)."], "caution": "The crystal's structure or ground state is in some doubt; see the notes after the results.", "structure": {"cell": {"a": 7.752, "b": 14.477, "c": 4.748, "beta": 90.43}, "sites": [["Cu", "8f", 0.134, 0.0777, 0.5001], ["Au", "4e", 0, 0.3108, 0.25], ["F", "8f", 0.1033, 0.2055, 0.4971], ["F", "8f", 0.1256, 0.4131, 0.4818], ["F", "8f", 0.1188, 0.0581, 1.0039]], "relaxed_in": "r²SCAN+U (U = 3 eV on Cu)", "starting_structure": "a calculated one from the Alexandria database"}, "values": {"is_altermagnet": false, "largest_spin_moment_within_a_sphere_μB": 0.74, "best_other_order_less_best_altermagnet_meV_per_magnetic_atom": -30}, "ground_state": {"method": "r²SCAN+U", "program": "dft", "energy_above_hull_meV_per_atom": 123, "magnetic_order": "antiferromagnetic"}, "notes_on_the_results": {"notes": ["It isn't an altermagnet, since a translation takes one spin's atoms to the other's, which makes the two spins' bands the same at every k-point. Of the orders that were searched, the best altermagnet lies 30 meV per Cu or Au atom higher. That compares the best order of each sort on the structure and k-points of the search's rougher runs, and so leaves out what each gains by relaxing.", "The remaining notes are on the crystal's structure and ground state.", "The crystal's relaxation moved far from the starting structure.", "The ground state's band edges weren't searched for again with spin–orbit coupling, so its gap with that may be too wide.", "The crystal has moments on Au, which has no U, and in our tests on such compounds the gap in r²SCAN+U was typically a third of HSE06's."]}}